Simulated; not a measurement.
{"formula": "C6HN2OS4", "space_group": "Fdd2", "property": "orbital make-up of the electronic states", "method": {"name": "r²SCAN+rVV10, with Löwdin's projections of the states", "program": "our DFT code", "known_error": "In our tests on 61 crystals, our DFT code and VASP agreed within 0.05 eV on a centre and 1 point on a share nine times in ten, but another choice of orbitals often changes a share by 10 to 60% of itself, and typically moves a centre by 0.1 eV, or by 0.3 for an early metal's d and 0.7 for a metal's p."}, "notes": ["Our DFT code projects the states on free atoms' orbitals, made orthogonal by Löwdin's method, and our own script averages over energy, so counts and shares are approximate.", "A shell's centre is the mean energy of the middle 80% of its filled states, over all its element's atoms, and its marks are the means around their 10% and 90% points. Its count includes its share of the bonds, so a formally empty shell has one too.", "Energies are from the Fermi level, and states are counted down to −12 eV. A shell may have gaps between its marks, so its centre is a mean and needn't be a level. Weight in a distant band can pull a mark far out, and the centre too.", "Densities of states are of both spins, and are converged to about 5%, except beside narrow peaks and in dips. Those at the Fermi level are averaged over about 0.1 eV, so beside a steep edge they take in its tail.", "The rest of the states lies in shells that aren't named, such as most elements' outer s, or in no orbital, as between the atoms.", "The remaining notes are on the crystal's structure and ground state.", "Without a U, r²SCAN+rVV10 can turn an insulating salt or complex with moments into a metal.", "r²SCAN+rVV10 can give a metal moments that are too large, or that the real one lacks, and can choose the wrong order."], "caution": "Some of these results are doubtful; see the notes after them.", "values": {"filled_shells": {"C 2p": {"electrons_per_atom": 2.4, "centre_eV": -6.84, "lower_mark_eV": -10.9, "upper_mark_eV": -2.6}, "H 1s": {"electrons_per_atom": 0.7, "centre_eV": -8.09, "lower_mark_eV": -11.6, "upper_mark_eV": -5.3}, "O 2p": {"electrons_per_atom": 4.6, "centre_eV": -4.55, "lower_mark_eV": -7.8, "upper_mark_eV": -2.0}, "N 2p": {"electrons_per_atom": 3.3, "centre_eV": -5.38, "lower_mark_eV": -8.9, "upper_mark_eV": -3.1}, "S 3p": {"electrons_per_atom": 3.5, "centre_eV": -5.4, "lower_mark_eV": -9.0, "upper_mark_eV": -2.4}}, "states_at_the_fermi_level_per_eV_per_atom": 0.29, "mean_states_per_eV_per_atom_in_ranges_from_the_fermi_level": {"−1.5 to 0 eV": 0.082, "−0.3 to 0 eV": 0.2, "0 to 0.3 eV": 0.28, "0 to 1.5 eV": 0.19}, "shares_at_the_fermi_level_percent": {"S 3p": 40, "C 2p": 27, "N 2p": 23, "O 2p": 7, "the rest": 4}, "states_at_the_fermi_level_per_eV_per_atom_of_its_element": {"C 2p": 0.19, "H 1s": 0.002, "O 2p": 0.27, "N 2p": 0.46, "S 3p": 0.41}}, "structure": {"cell": {"a": 26.401, "b": 29.541, "c": 3.865}, "sites": [["C", "16b", 0.0337, 0.1853, 0], ["C", "16b", 0.0522, 0.2283, 0.0763], ["C", "16b", 0.0619, 0.1525, 0.8059], ["C", "16b", 0.1006, 0.2392, 0.9602], ["C", "16b", 0.1117, 0.1635, 0.6646], ["C", "16b", 0.1191, 0.4581, 0.0133], ["H", "16b", 0.0301, 0.252, 0.2269], ["O", "16b", 0.1144, 0.3876, 0.7192], ["N", "16b", 0.0407, 0.1122, 0.7537], ["N", "16b", 0.0732, 0.4713, 0.915], ["S", "16b", 0.015, 0.3963, 0.4159], ["S", "16b", 0.0255, 0.3324, 0.6323], ["S", "16b", 0.0569, 0.0218, 0.5219], ["S", "16b", 0.1218, 0.0409, 0.7885]], "relaxed_in": "r²SCAN+rVV10", "starting_structure": "a measured one from the Crystallography Open Database"}, "ground_state": {"method": "r²SCAN+rVV10", "program": "our DFT code", "energy_above_hull_meV_per_atom": 340, "magnetic_order": "ferromagnetic", "kind_of_order_is_decided_in_this_method": false}, "notes_on_the_results": {"notes": ["What a shell has below the lowest energy that is counted, as in the 2s bands of N, O and F, is left out, so its count can be short. That limit may run through a band here, so the marks and centres of C 2p and H 1s may depend on it.", "Within 1.5 eV of the Fermi level the density of states, per eV and atom and averaged over about 0.1 eV, is highest (0.35) at +0.45 eV. It stays above half of that from −0.18 to +0.68 eV. Unaveraged, it is under 0.002, as in a gap or a very light band, from about −1.23 to −0.48 eV.", "The remaining notes are on the crystal's structure and ground state.", "Its volume ends 14% smaller than in the measured structure from which it began. The calculation leaves out thermal and zero-point expansion.", "The magnetic order is undecided, since a rougher run with opposed spins, which are slight within the atomic spheres, ended near or below parallel spins and wasn't followed up.", "The ground state's Fermi level lies about 0.4 eV above a gap of about 0.8 eV, with 4 electrons between them for every 56 atoms."]}, "run_times": {"this_property": ["Our DFT code, r²SCAN+rVV10 single point with density of states (56 atoms, 9×9×9 k-mesh, 17×17×17 k-mesh for the density of states, spin-polarised): 3.1 h on 16 vCPUs (Intel Xeon)."]}}